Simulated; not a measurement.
{"formula": "Mn3In4Cl10", "space_group": "I4/mmm", "property": "effective masses", "method": {"name": "r²SCAN+U+rVV10 without spin–orbit coupling or phonons, as the bare bands' conductivity masses, averaged over each edge's carriers at 300 K", "program": "The DFT code and BoltzTraP2 26.3.1", "known_error": "We have no test on magnets, whose masses depend strongly on the functional and the U."}, "notes": ["A carrier's mass is the harmonic mean over directions.", "The distance to the next band is the least at one k-point, among the states within 0.1 eV of the edge.", "Spin–orbit coupling on its heavy atoms can change the masses markedly.", "The moments are held in their order, which a real crystal may have lost at 300 K. Another order, even of nearly the same energy, can halve or double a heavy mass.", "Values are capped at 50 mₑ. A heavier mass is only rough, and the interpolation's noise can make it far too light.", "These masses can depend strongly on the U, and with the same U two codes differed by a quarter in one of our tests. Real carriers in such a crystal may hop as small polarons, which are left out.", "The remaining notes are on the crystal's structure and ground state.", "In our tests on five chlorides and bromides, the gap in r²SCAN with a U was up to 1.5 eV too narrow.", "r²SCAN+U+rVV10 can choose the wrong magnetic order, or give one to a crystal that really has none."], "structure": {"cell": {"a": 4.986, "c": 35.444}, "sites": [["Mn", "2a", 0, 0, 0], ["Mn", "4e", 0, 0, 0.1424], ["In", "4e", 0, 0, 0.2988], ["In", "4e", 0, 0, 0.4315], ["Cl", "4c", 0, 0.5, 0], ["Cl", "4e", 0, 0, 0.0704], ["Cl", "4e", 0, 0, 0.212], ["Cl", "8g", 0, 0.5, 0.1388]], "relaxed_in": "r²SCAN+U+rVV10 (U = 1.7 eV on Mn)", "starting_structure": "a calculated one from the Alexandria database"}, "values": {"electron_mass_mₑ": 0.61, "electron_masses_by_direction_mₑ": {"in the ab plane": 0.41, "along c": 20}, "electron_density_of_states_mass_mₑ": 1.6, "effective_density_of_conduction_states_at_300_K_per_cm3": 5.1e+19, "distance_to_the_next_conduction_band_of_its_spin_eV": 0.0, "hole_mass_mₑ": 2.8, "hole_masses_by_direction_mₑ": {"in the ab plane": 1.9, "along c": "over 50"}, "hole_density_of_states_mass_mₑ": 3.5, "effective_density_of_valence_states_at_300_K_per_cm3": 1.6e+20, "distance_to_the_next_valence_band_of_its_spin_eV": 0.0}, "ground_state": {"method": "r²SCAN+U+rVV10", "program": "dft", "energy_above_hull_meV_per_atom": 33, "magnetic_order": "antiferromagnetic"}, "notes_on_the_results": {"notes": ["Two bands of one spin meet at the conduction bottom, to within 5 meV.", "Holes: 1.88 mₑ in the ab plane and 62 along c, with a harmonic mean of 2.77. Their density-of-states mass, with all bands and valleys, is 3.50 mₑ. At the edge's own wavevector, the next band of its spin lies 0.06 eV lower. Among the states within 0.1 eV of the edge, that vertical distance falls to zero.", "The magnetic cell is twice as large as the crystal's primitive cell. That folds the bands, so the next band can be the same one, brought from another wavevector."]}, "run_times": {"this_property": ["r²SCAN+U+rVV10 single point with band energies, 9 runs (34 atoms, 60 k-points, spin-polarised): from 25 s (bands at 2 k-points) to 4.8 min (bands at 160 k-points) on 16 vCPUs (Intel Xeon), summing to 27 min.", "BoltzTraP2, band interpolation and Boltzmann transport (34 atoms, 20 bands, 500 irreducible k-points): 8 s on 4 vCPUs (AMD EPYC).", "Together these used 7.2 vCPU-hours."]}}